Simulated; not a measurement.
{"material": "amorphous Si₄₆N₃₁C₂₃ at 2.801 g/cm³", "family": "covalent amorphous films", "design": {"base": "Si", "second": "C", "second_percent": 23, "third": "N", "third_percent": 31, "fourth": null, "fourth_percent": 0, "packing": 99}, "nominal_atomic_percent": {"C": 23.0, "N": 31.0, "Si": 46.0}, "method": "One cell of this glass, which learned potentials quenched from the melt and DFT then relaxed. One cell's values scatter about the glass's. Springs hindered gas molecules from forming while it was hot, and where there is Si they also hinder any O from bonding to C or H. The density is an input. So fast a quench leaves far more dangling bonds than a real film has, and the composition may really crystallise or unmix. VASP then calculated the cells in r²SCAN+rVV10 at one k-point, without spin. A cell counts as relaxed if no force is over 0.15 eV/Å. A learned potential proposes how the ions follow a strain or a field, and directions in which it slides are pinned. That can leave one cell's modulus a fifth too high. The moduli are Voigt's averages, an upper bound. Neighbours are counted within 0.4 Å of the sum of their covalent radii but not across four-membered rings, and their means are over the atoms other than hydrogen. The mean bond length averages each kind of bond's median, and leaves out bonds to hydrogen. The formation energy is from the elements' crystals and molecules, whose runs had their own cutoff and k-meshes, with no correction. The electrons' responses are plain r²SCAN's. The spectrum is of independent electrons on a finer mesh, with the empty bands raised by HSE06's shift. The index is at 633 nm, from ε∞ in a finite field, with that spectrum's dispersion. A defect's absorption can pull a cell's index below √ε∞.", "check_against_measurements": {"summary": "Against measurements on deposited films, at their measured densities, this method's mean error, and its root-mean-square error in a change, were: Young's modulus 15% high and 31% (9 cases, and 4 with no value); index 31% high and 76% (10 cases, and 7 with no value); dielectric constant κ 4% low and 23% (13 cases, and 1 with no value). Over amorphous materials of all sorts, they were 1% high and 2% for 50 bond lengths, and 1% high and 13% for 53 coordination numbers. The index did no better than predicting no change. No formation energy or thermal conductivity was compared.", "properties": {"Young's modulus": {"bar": "missed, with an error in a change of 31%, against a bar of 22% and 143% for predicting no change", "least_change_taken_as_resolved": "37%"}, "dielectric constant κ": {"bar": "missed, with an error in a change of 23%, against a bar of 15% and 40% for predicting no change", "least_change_taken_as_resolved": "27%"}, "mean bond length": {"bar": "missed, with an error in a change of 2.7% among films, against a bar of 2% and 22% for predicting no change", "least_change_taken_as_resolved": "4%"}, "mean coordination number": {"bar": "missed, with an error in a change of 13% (15% among films), against a bar of 10% and 69% for predicting no change", "least_change_taken_as_resolved": "17%"}}, "failed": {"refractive index": "an error in a change of 76%, against a bar of 3.5% and 18% for predicting no change"}}, "atoms_in_the_cell": {"C": 23, "N": 30, "Si": 45}, "density_g_per_cm3": 2.801, "youngs_modulus_gpa": 252.274, "mean_coordination": 3.571, "mean_bond_length_angstrom": 1.835, "formation_energy_ev_per_atom": -0.432, "pressure_gpa": -7.244, "static_dielectric_constant": 11.349, "refractive_index": 2.488, "bulk_modulus_gpa": 137.77, "shear_modulus_gpa": 105.571, "electronic_dielectric_constant": 6.317, "hse06_gap_between_levels_at_gamma_ev": 1.0, "failures": [], "structure_from_the_learned_potential": {"cubic_cell_side_angstrom": 10.514, "positions_angstrom": {"C": [[7.949, 3.501, 2.359], [0.24, 3.271, 3.586], [6.765, 9.669, 4.888], [8.503, 4.292, 8.061], [4.185, 6.791, 4.683], [5.997, 4.741, 5.916], [8.968, 7.806, 1.244], [6.322, 9.174, 3.498], [3.226, 9.932, 5.179], [8.655, 0.353, 1.995], [5.639, 5.65, 8.273], [9.142, 2.544, 10.244], [3.846, 4.546, 10.274], [6.218, 2.62, 8.451], [1.671, 2.344, 1.9], [5.002, 7.916, 7.192], [0.402, 2.641, 2.326], [8.929, 1.403, 4.837], [8.777, 1.356, 7.806], [3.219, 2.379, 8.067], [4.141, 0.05, 5.979], [1.562, 6.435, 0.603], [2.911, 2.355, 1.574]], "N": [[9.679, 5.826, 2.743], [6.257, 9.394, 0.44], [6.904, 6.236, 3.314], [2.468, 6.256, 8.128], [0.772, 0.004, 3.566], [2.305, 2.007, 5.203], [2.076, 4.933, 5.419], [0.62, 0.114, 6.372], [6.494, 10.074, 7.99], [7.703, 6.873, 6.483], [1.768, 7.842, 6.056], [0.974, 4.033, 9.298], [10.382, 6.021, 6.739], [2.079, 8.069, 3.091], [8.858, 10.043, 9.86], [0.17, 3.098, 6.488], [3.01, 5.216, 2.639], [0.753, 9.632, 0.849], [4.403, 7.619, 1.903], [3.482, 10.144, 0.359], [7.553, 7.729, 9.13], [4.27, 7.522, 9.857], [2.108, 9.066, 8.558], [6.054, 2.213, 4.297], [8.708, 4.704, 5.074], [9.386, 5.63, 10.416], [5.372, 3.911, 2.114], [5.73, 1.174, 1.729], [6.593, 5.881, 0.485], [0.924, 1.0, 9.372]], "Si": [[9.863, 1.446, 6.361], [6.723, 10.242, 1.945], [9.551, 4.488, 6.592], [7.247, 9.402, 9.447], [3.464, 5.086, 4.298], [5.104, 5.915, 9.965], [4.256, 1.232, 0.72], [1.329, 9.412, 2.436], [9.447, 9.544, 0.885], [9.661, 0.966, 9.338], [7.139, 1.099, 5.114], [1.875, 10.076, 9.985], [2.876, 8.14, 4.754], [4.861, 6.212, 6.446], [1.574, 6.169, 6.605], [8.539, 7.167, 2.948], [1.283, 3.374, 5.144], [1.684, 0.422, 5.007], [2.741, 6.802, 1.956], [9.252, 4.293, 3.503], [3.745, 4.095, 1.559], [4.999, 3.391, 5.108], [5.613, 9.489, 6.504], [8.021, 2.715, 8.832], [6.611, 7.129, 7.837], [10.343, 6.374, 1.158], [4.619, 8.706, 0.521], [5.417, 7.531, 3.334], [8.565, 8.772, 4.662], [9.114, 2.258, 1.522], [2.153, 5.362, 9.701], [9.473, 0.154, 3.695], [9.453, 7.534, 6.545], [3.379, 7.784, 8.386], [6.608, 4.302, 7.655], [0.897, 9.037, 7.14], [1.579, 2.504, 8.682], [4.491, 2.745, 9.321], [6.957, 1.122, 7.43], [6.747, 4.929, 1.936], [7.328, 5.692, 5.183], [3.663, 1.92, 6.356], [8.045, 6.749, 10.48], [9.749, 4.237, 9.548], [6.286, 2.552, 2.653]]}}, "structure_relaxed_by_dft": {"cubic_cell_side_angstrom": 10.514, "positions_angstrom": {"C": [[7.923, 3.496, 2.351], [0.151, 3.148, 3.635], [6.814, 9.654, 4.874], [8.498, 4.3, 8.065], [4.182, 6.769, 4.713], [5.993, 4.742, 5.913], [8.98, 7.803, 1.269], [6.263, 9.185, 3.473], [3.267, 9.915, 5.159], [8.644, 0.369, 2.009], [5.63, 5.678, 8.272], [9.153, 2.551, 10.228], [3.851, 4.555, 10.262], [6.218, 2.631, 8.444], [1.637, 2.38, 1.913], [5.022, 7.949, 7.182], [0.352, 2.603, 2.321], [8.986, 1.43, 4.813], [8.779, 1.333, 7.791], [3.214, 2.422, 8.055], [4.149, 0.074, 5.979], [1.57, 6.433, 0.598], [2.898, 2.376, 1.612]], "N": [[9.675, 5.798, 2.751], [6.249, 9.39, 0.443], [6.912, 6.222, 3.342], [2.495, 6.258, 8.104], [0.787, 10.489, 3.56], [2.312, 2.002, 5.187], [2.07, 4.911, 5.41], [0.643, 0.109, 6.369], [6.484, 10.084, 8.003], [7.723, 6.891, 6.48], [1.755, 7.834, 6.045], [0.968, 4.044, 9.294], [10.386, 6.009, 6.742], [2.091, 8.056, 3.082], [8.838, 10.054, 9.866], [0.171, 3.089, 6.522], [3.004, 5.217, 2.643], [0.743, 9.65, 0.832], [4.418, 7.579, 1.895], [3.473, 10.147, 0.369], [7.559, 7.738, 9.142], [4.265, 7.53, 9.855], [2.123, 9.068, 8.536], [6.048, 2.204, 4.293], [8.699, 4.691, 5.086], [9.379, 5.638, 10.419], [5.352, 3.919, 2.117], [5.736, 1.189, 1.701], [6.593, 5.892, 0.497], [0.919, 1.004, 9.345]], "Si": [[9.898, 1.432, 6.381], [6.688, 10.224, 1.971], [9.549, 4.485, 6.603], [7.233, 9.414, 9.461], [3.464, 5.086, 4.298], [5.104, 5.933, 9.975], [4.242, 1.248, 0.725], [1.368, 9.417, 2.405], [9.428, 9.553, 0.892], [9.653, 0.967, 9.333], [7.143, 1.088, 5.1], [1.87, 10.078, 9.966], [2.882, 8.133, 4.753], [4.876, 6.212, 6.487], [1.575, 6.163, 6.594], [8.545, 7.156, 2.971], [1.272, 3.347, 5.172], [1.709, 0.398, 4.996], [2.754, 6.806, 1.947], [9.216, 4.272, 3.506], [3.724, 4.105, 1.539], [5.016, 3.386, 5.122], [5.623, 9.522, 6.48], [8.033, 2.715, 8.813], [6.619, 7.165, 7.835], [10.346, 6.364, 1.167], [4.618, 8.699, 0.531], [5.428, 7.55, 3.344], [8.592, 8.763, 4.68], [9.087, 2.252, 1.505], [2.163, 5.366, 9.689], [9.49, 0.12, 3.678], [9.469, 7.524, 6.535], [3.404, 7.794, 8.369], [6.61, 4.319, 7.67], [0.908, 9.028, 7.142], [1.578, 2.52, 8.673], [4.472, 2.782, 9.32], [6.964, 1.123, 7.436], [6.736, 4.933, 1.942], [7.329, 5.698, 5.183], [3.664, 1.917, 6.358], [8.047, 6.759, 10.495], [9.743, 4.246, 9.55], [6.267, 2.554, 2.636]]}}, "run_times": ["melt and quenches on learned NEPs in LAMMPS, and an anneal on PET-MAD-S 1.6, 6 runs (98 to 102 atoms): 4,656 to 4,943 s each on 4 vCPUs (AMD EPYC).", "r²SCAN+rVV10 relaxation in VASP, 6 runs (98 to 102 atoms): 278 to 1,289 s each on 16 vCPUs (AMD EPYC, Intel Xeon).", "r²SCAN response to a field in VASP, 4 runs (98 to 102 atoms): 565 to 1,385 s each on 16 vCPUs (AMD EPYC, Intel Xeon).", "r²SCAN+rVV10 force constants in VASP, 4 runs (98 to 102 atoms): 331 to 681 s each on 16 vCPUs (Intel Xeon).", "r²SCAN+rVV10 elastic constants in VASP, 6 runs (98 to 102 atoms): 484 to 839 s each on 16 vCPUs (AMD EPYC, Intel Xeon).", "HSE06 levels in VASP, 4 runs (98 to 102 atoms): 96 to 146 s each on 16 vCPUs (AMD EPYC, Intel Xeon).", "r²SCAN optical spectrum in VASP, 4 runs (98 to 102 atoms): 426 to 528 s each on 16 vCPUs (AMD EPYC)."]}